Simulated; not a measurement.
{"formula": "K3IrF8", "space_group": "I4/mmm", "property": "band gap", "method": {"name": "HSE06, without phonons or spin–orbit coupling, but for the values that name the coupling", "program": "dft", "known_error": "We have no test on such crystals, and in our tests on nine compounds of Pd, Pt or Ir without moments, none an oxide, fluoride or chloride, HSE06 missed the measured gap by 0.3 eV on average, either way."}, "notes": ["If this gap lies between the filled and the empty d levels of Ir, excitations within that shell can absorb light far below it.", "The change that spin–orbit coupling makes to the gap is from HSE06 made self-consistent with it.", "Coordinates of k are in the reciprocal axes of the conventional cell."], "values": {"band_gap_eV": 4.64, "gap_type": "direct", "valence_top_at": "zone-boundary point k = (0.5, 0.5, 0)", "conduction_bottom_at": "zone-boundary point k = (0.5, 0.5, 0)", "least_direct_gap_eV": 4.64, "band_gap_with_spin_orbit_eV": 4.63, "least_direct_gap_with_spin_orbit_eV": 4.63}, "structure": {"cell": {"a": 5.787, "c": 11.235}, "sites": [["K", "2a", 0, 0, 0], ["K", "4d", 0, 0.5, 0.25], ["Ir", "2b", 0, 0, 0.5], ["F", "16m", 0.2007, 0.2007, 0.3967]], "relaxed_in": "r²SCAN", "starting_structure": "a calculated one from the Alexandria database"}, "ground_state": {"method": "r²SCAN", "program": "dft", "energy_above_hull_meV_per_atom": 31, "band_gap_eV": 2.97, "band_gap_with_spin_orbit_eV": 2.95, "magnetic_order": "none"}, "notes_on_the_results": {"notes": ["The valence bands are as high at the zone-boundary point k = (0.5, 0.5, 0.5), to within 0.01 eV."]}, "run_times": {"this_property": ["HSE06 single point with band energies, 2 runs (12 atoms): 8 s (16 k-points, bands at 1 k-point) and 21 s (75 k-points, bands at 6 k-points) on 16 vCPUs (Intel Xeon).", "HSE06+SOC single point with band energies (12 atoms, 16 k-points, bands at 1 k-point): 37 s on 16 vCPUs (Intel Xeon).", "Together these used 18 vCPU-minutes."]}}